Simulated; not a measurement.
{"step": "Ti(C6H6)2* → Ti(C6H6)* + C6H6*", "covered_by": "Ti*, 32 in the cell, or 17.6 a nm²", "abbreviations": {"C6H6": "benzene, C6H6"}, "face": "C54-TiSi₂(111)", "about": "Part of a network of reactions for the thermal atomic layer deposition of TiSi2 on itself. The slab was cut from the crystal at rev-vdW-DF2's lattice (a = 4.805, b = 8.267, c = 8.541 Å), and is 6.9 Å thick, with its lowest 42% of atoms held and Si outermost. In rev-vdW-DF2 it had the lowest surface energy of 26 endings of 9 low-index faces that aren't polar, each in its smallest cell, at chemical potentials midway between those of the film's equilibria with its two neighbouring solids. In rev-vdW-DF2's tests of this slab with Cl, CO and an adatom, a finer k-mesh than the energies' moved an energy of adsorption by up to 0.01 eV (1.1%), a wider cell (where the site was the same) by 0.006 eV (0.5%), and more held layers by 0.04 eV (3.5%), where the percentages are of those energies' mean size. The film is taken to be this form of the crystal, though it may grow in another, or be amorphous.", "method": "Plane-wave PAW DFT in our DFT code. rev-vdW-DF2 made the structures and vibrations, from starts that learned potentials proposed, and r²SCAN+rVV10, optB88-vdW and RPBE are single points on those structures. optB88-vdW is close kin to rev-vdW-DF2, so their agreement shows little. RPBE has no dispersion, so it binds large fragments too weakly, to the slab and to each other. A star marks what is adsorbed. Energies are electronic, with no zero-point energy unless they say so. PET-MAD ran with D3 dispersion. The slab is Ti32Si64, with its lowest 40 atoms held, in a cell of 1.82 nm² by 27.5 Å, with a dipole correction. Its k-mesh is 2×2 shifted for structures and 2×2 shifted for energies, which are extrapolated from a Gaussian smearing of 0.2 eV. Each energy had a search for lower electronic states. rev-vdW-DF2's also tested for a magnet, and the other methods have spin only where it found one. In a bond or a structure the slab's atoms are marked (s) and the layer's (l), and z is from the slab's highest atom under the layer alone. Atoms count as bonded within 1.22 times the sum of their covalent radii plus 0.1 Å, and hollows of different stacking aren't told apart. Wavenumbers are with the slab held still, so by the reduced mass the stretch of a bond to one of its atoms is too low, by up to about half where that atom is much the lighter. The layer is held still too, so the stretch of a heavy atom's bond to one of its light atoms can be several times too low. The layer serves as the surface. Its atoms stay near their places in the lowest arrangement found in which all touch the slab, and none of the slab's moves by over about 1.8 Å. Each energy is taken against that layer alone. Whatever the equation names is added to the whole layer. Whether such a layer would form, or last at a process's temperature, isn't tested here. Each reactant and product is at its lowest found, in a cell of its own with the whole layer. But Ti(C6H6)2* was sought by landing the free molecule, so a lower form may lie behind a barrier. A path may pass through such a form, and the values still count from the given one.", "the_layer_alone_in_rev-vdW-DF2": {"copies_by_their_bonds": {"Ti to 3 Si and 1 Ti": 8, "Ti to 1 Si": 8, "Ti to 2 Si": 8, "Ti to 4 Si and 2 Ti": 8}, "contacts_of_bonding_length_between_copies": {"Ti–Ti": 104}, "it_rebuilds_the_face": "It moves atoms of the slab by up to about 0.9 Å."}, "search": "The learned potential PET-MAD began 32 scans, and refined the lowest. Another search began from a low pose of Ti(C6H6)2* that DFT had relaxed. DFT tried only the lowest few paths, and a lower one may exist. Moves between sites are taken to be faster than the step.", "known_errors": ["Against 15 barriers of small molecules on Ru, Rh, Ir and NiAl, derived from measurements (three are those of functionals that match molecular beams, one of them RPBE), the mean absolute error was 0.41 eV (46% of the mean size) in rev-vdW-DF2, 0.50 (55%) in r²SCAN+rVV10, 0.35 (39%) in optB88-vdW and 0.16 (18%) in RPBE. On average rev-vdW-DF2 put the 7 from the gas 0.56 eV (77%) too low, the 5 splittings on the surface 0.29 eV (31%) too low and the 3 recombinations 0.28 eV (22%) too high. In rev-vdW-DF2, 29 differences between them of over 0.2 eV (0.87 on average) were 58% off, and 86% had the right sign. So rev-vdW-DF2 missed our pass mark (0.2 eV and 25%, with differences under 50% off and 85% right in sign). RPBE met it. Trends between faces are barely tested. No measured case had a halogen, a precursor or a large ligand, or was on Mo or a silicide.", "In all 26 whole reactions that were checked against tabulated enthalpies (of metal halides, carbonyls and RuO₄), all four methods put the way from the gaseous precursor to the film too far uphill, by a mean 1.6 to 1.9 eV a molecule (47% to 57% of the mean size). Their spread doesn't show this error, and how it's shared among the steps is unknown.", "That check is of clean faces. Among spectators only two values were checked, water's binding among O on Ru and CO's barrier to burning among O on Rh (with 0.44 of a layer, against the measured 0.5), and the mean absolute error was 0.18 eV (20% of the mean size) in rev-vdW-DF2, 0.33 (37%) in r²SCAN+rVV10, 0.18 (21%) in optB88-vdW and 0.27 (30%) in RPBE. These are too few for a pass.", "A lower arrangement may exist. A fragment that is no step's reactant has seldom had such a start.", "Of 161 random states and tops on covered faces, a search twice as long from another seed found one lower by over 0.1 eV for 29 (18%), by 1.12 eV at most, and only a higher one for 25. It found one for 1 of the 2 that had none.", "In 14 random cases with no spin in the narrower cells, VASP's r²SCAN+rVV10 gave the saddles' heights over their two ends within 0.008 eV of this program's on average (1.0% of their mean size), and 0.04 eV at worst."], "outcome": "The top is a saddle that was converged on DFT's forces, with a negative curvature along its mode. DFT relaxations from its two sides gave the structures before and after it. Those could stop at 0.05 eV/Å, so either may be a shelf and no true minimum. It's the highest point of a path of several stages, not all of which DFT followed. The reactants are still whole on both sides of this saddle, so it only changes how they're bound. A further search went on from there towards the products, and its top lies 1.61 eV lower in rev-vdW-DF2, though that is no converged saddle.", "top_above_the_reactants_eV": {"covered": {"rev-vdW-DF2": 1.05, "r²SCAN+rVV10": 1.37, "optB88-vdW": 1.04, "RPBE": 1.23, "range": "0.33 eV, 28% of their mean size (0.33 eV without RPBE)"}, "clean": {"rev-vdW-DF2": 0.8, "r²SCAN+rVV10": 0.65, "optB88-vdW": 0.72, "RPBE": 0.62}}, "top_above_the_free_molecule_eV": {"covered": {"rev-vdW-DF2": -3.16, "r²SCAN+rVV10": -3.09, "optB88-vdW": -3.06, "RPBE": -0.42, "range": "2.74 eV, 113% of their mean size (0.10 eV without RPBE)", "signs": "agree"}, "clean": {"rev-vdW-DF2": -0.26, "r²SCAN+rVV10": -0.51, "optB88-vdW": -0.44, "RPBE": 0.86}}, "rise_of_the_top_from_the_clean_face_eV": {"rev-vdW-DF2": -2.9, "r²SCAN+rVV10": -2.59, "optB88-vdW": -2.62, "RPBE": -1.29, "range": "1.61 eV, 69% of their mean size (0.31 eV without RPBE)", "signs": "agree"}, "rates": {"about": "By transition-state theory, at kT/h over the highest in free energy of the top and the two sides, with no tunnelling, diffusion or count of equivalent paths. Where two fragments meet, a constant is per site, and is to be multiplied by both coverages. The adsorbate's atoms vibrate harmonically on a rigid slab, with imaginary modes and those under 50 cm⁻¹ raised to that, which understates the entropy of what is loosely bound. They leave out the layer's own vibrations and the entropy of its arrangements. The products apart have no energy here, so no rise to them is counted.", "°C": [200, 300, 400], "forward": {"rev-vdW-DF2_zero_point_change_to_the_top_eV": -0.06, "rev-vdW-DF2_prefactor_over_the_top_at_300_°C_per_s": "1.7e+13", "log10_rate_constant_per_s": {"rev-vdW-DF2": [2.7, 4.6, 5.9], "r²SCAN+rVV10": [-0.8, 1.7, 3.5], "optB88-vdW": [2.8, 4.7, 6.0], "RPBE": [0.7, 3.0, 4.6], "range": [3.6, 3.0, 2.5], "range_without_RPBE": [3.6, 3.0, 2.5]}}, "from_the_gas": {"about": "Of an ideal gas that is trapped at every collision, and then either leaves or takes this step, on 15 sites a nm².", "collisions_per_site_and_s_at_10_Pa": [5700.0, 5100.0, 4700.0], "log10_chance_per_collision": {"rev-vdW-DF2": [0.0, 0.0, 0.0], "r²SCAN+rVV10": [0.0, 0.0, 0.0], "optB88-vdW": [0.0, 0.0, 0.0], "RPBE": [-0.1, -0.7, -1.4], "range": [0.1, 0.7, 1.4], "range_without_RPBE": [0.0, 0.0, 0.0]}}}, "in_rev-vdW-DF2": {"apart": {"Ti(C6H6)2*": "Ti to 3 Ti; C to 1 Ti (×4); H to 1 Ti (×5); C to 3 Ti (×3)"}, "along_the_path": {"before": {"eV_against_the_top_on_the_structures_mesh": -0.96, "parting_Ti1–C14_Å": 2.31, "bonded": "Ti to 5 Ti; C to 1 Ti (×4); C to 2 Ti (×4); H to 1 Ti"}, "top": {"eV_against_the_top_on_the_structures_mesh": 0.0, "parting_Ti1–C14_Å": 2.34, "bonded": "Ti to 4 Ti; C to 1 Ti (×3); C to 2 Ti (×4); H to 1 Ti (×2); C to 4 Ti"}, "after": {"eV_against_the_top_on_the_structures_mesh": -1.54, "parting_Ti1–C14_Å": 2.63, "bonded": "Ti to 5 Ti; C to 1 Ti (×4); C to 2 Ti (×5); H to 1 Ti (×2); C to 3 Ti"}}, "at_the_top": {"bonds_to_the_slab_Å": {"Ti1–Ti(l)": [2.52, 3.0, 3.06, 3.41], "C4–Ti(l)": [2.23], "C6–Ti(l)": [2.21, 2.23], "C8–Ti(l)": [2.18, 2.54], "H9–Ti(l)": [1.95], "C10–Ti(l)": [2.3], "C16–Ti(l)": [2.45], "C18–Ti(l)": [2.22, 2.27], "C20–Ti(l)": [2.34, 2.36, 2.44, 2.55], "H21–Ti(l)": [2.12], "C22–Ti(l)": [2.32, 2.47]}, "own_bonds_Å": {"Ti1–C2": 2.31, "Ti1–C4": 2.49, "C2–C4": 1.45, "C4–C6": 1.52, "C6–C8": 1.51, "C8–H9": 1.17, "Ti1–C10": 2.31, "C8–C10": 1.56, "Ti1–C12": 2.25, "C2–C12": 1.39, "C10–C12": 1.46, "Ti1–C14": 2.34, "C14–C16": 1.44, "C16–C18": 1.47, "C18–C20": 1.5, "C20–H21": 1.16, "C20–C22": 1.57, "Ti1–C24": 2.34, "C14–C24": 1.41, "C22–C24": 1.47}, "bader_charge_e": -3.11, "bader_charges_e": {"Ti1": 1.03, "C2": -0.15, "C4": -0.4, "C6": -0.43, "C8": -0.43, "C10": -0.43, "C12": -0.14, "C14": -0.17, "C16": -0.21, "C18": -0.39, "C20": -0.51, "C22": -0.41, "C24": -0.16}, "work_function_eV": {"the_layer_alone": 3.52, "with_it": 3.39}, "moment_of_the_cell_μB": {"the_layer_alone": 6.02, "with_it": 1.68}, "wavenumbers_cm-1": "99i 81 102 135 166 176 184 196 223 241 248 263 305 342 384 389 398 454 469 532 534 541 550 577 587 657 704 722 738 749 766 773 790 811 828 846 881 882 917 933 963 967 984 988 1023 1027 1055 1060 1079 1096 1115 1127 1165 1228 1238 1285 1288 1297 1330 1348 1368 1433 1454 2195 2309 2626 2694 2707 2715 2821 3050 3056 3063 3071 3085", "structure_Å": "Ti1 0.00 0.00 3.91; C2 -1.62 0.19 5.54; H3 -1.49 -0.26 6.52; C4 -2.37 -0.49 4.49; H5 -2.81 -1.46 4.82; C6 -3.32 0.37 3.67; H7 -4.34 0.43 4.13; C8 -2.78 1.75 3.36; H9 -3.41 2.48 4.03; C10 -1.31 1.90 3.85; H11 -0.95 2.96 3.72; C12 -1.12 1.45 5.22; H13 -0.59 2.06 5.96; C14 1.79 -0.11 5.41; H15 1.40 -0.29 6.42; C16 2.37 -1.17 4.63; H17 2.26 -2.20 4.99; C18 3.51 -0.91 3.74; H19 4.34 -1.66 3.81; C20 3.84 0.52 3.42; H21 4.58 1.01 4.16; C22 2.46 1.26 3.51; H23 2.50 2.30 3.12; C24 1.81 1.17 4.83; H25 1.57 2.07 5.40; Ti(l) -2.75 -1.46 2.52; Ti(l) -0.32 2.20 1.80; Ti(l) 1.85 -0.62 2.30; Ti(l) -0.71 -0.42 1.02; Ti(l) -4.57 0.70 1.88; Ti(l) -3.45 3.60 2.43; Ti(l) 4.63 -0.98 1.77; Ti(l) 5.83 1.63 2.57; Ti(l) 3.49 1.37 1.27"}}, "notes": ["On the clean face, the saddle's mode hardly changes the reacting Ti–C distance, so it's mainly another motion, such as a turn, a slide or an approach to the slab."], "doubts": ["Some of these results are doubtful; see the notes after them."], "notes_on_the_results": {"doubts": ["Ti(C6H6)2* moves an atom of the slab or the layer by 1.52 Å, so it doesn't simply lie on the face as that was cut.", "On PET-MAD 36 of 112 starts of Ti(C6H6)2* broke up, so it may split as it lands. Its state is only the lowest that stayed whole.", "The top moves an atom of the slab or the layer by 0.79 Å, so it doesn't simply lie on the face as that was cut.", "The top had the program's warning on its electronic state: changed order, unconfirmed state.", "The layer alone has a moment in r²SCAN+rVV10 that differs from rev-vdW-DF2's by over 2 μB, so that energy may include the slab's own magnetism."]}, "run_times": ["a search for a fragment's layers with the learned potential PET-MAD (139 atoms): 6,732 s on 16 vCPUs (AMD EPYC).", "anneals by molecular dynamics, and relaxations with a learned potential, and not DFT (128 atoms): 128 s on one shared H100.", "relaxations with a learned potential, and not DFT (128 atoms): 1 s on one shared H100.", "rev-vdW-DF2 relaxation of a slab in our DFT code, 5 runs (128 atoms): 596 to 1,033 s each on 16 vCPUs (AMD EPYC, AMD EPYC 9755).", "rev-vdW-DF2 single point on a slab in our DFT code, with a search for lower electronic states, 4 runs (128 to 153 atoms): 262 to 3,348 s each on 16 vCPUs (AMD EPYC, AMD EPYC 9755).", "a search for a fragment's poses with the learned potential PET-MAD (153 atoms): 1,739 s on 16 vCPUs (Intel Xeon).", "a search for a step's saddles with the learned potential PET-MAD, 3 runs (153 atoms): 2,179 to 3,544 s each on 16 vCPUs (AMD EPYC).", "rev-vdW-DF2 search for a saddle and its ends in our DFT code, with the learned potential PET-MAD choosing the steps, 3 runs (153 atoms): 3,603 to 37,178 s each on 16 vCPUs (AMD EPYC, AMD EPYC 9755, Intel Xeon).", "r²SCAN+rVV10 single point on a slab in our DFT code, with a search for lower electronic states, 2 runs (128 to 153 atoms): 755 to 3,561 s each on 16 vCPUs (AMD EPYC, AMD EPYC 9755).", "optB88-vdW single point on a slab in our DFT code, with a search for lower electronic states, 2 runs (128 to 153 atoms): 408 to 1,015 s each on 16 vCPUs (AMD EPYC, AMD EPYC 9755).", "RPBE single point on a slab in our DFT code, with a search for lower electronic states, 2 runs (128 to 153 atoms): 278 to 963 s each on 16 vCPUs (AMD EPYC, AMD EPYC 9755).", "rev-vdW-DF2 force constants of an adsorbate by finite differences in our DFT code, 5 runs (153 atoms): 4,632 to 5,696 s each on 16 vCPUs (AMD EPYC 9755)."]}